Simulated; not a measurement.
{"subject": "A step of wet etching: the Ga–O bond of GaF₂(H₂O)–OGa(OH)₂(H₂O), attacked in water by H₂O₂, keeping its O–O bond, with 3 further water molecules", "context": "The cluster is a free molecule that stands for one site of Ga₂O₃, with no lattice to hold it. A metal starts with at most four neighbours here, fewer than it has in many solids, and so may react far more easily than its film. Its levels include its uptake of water, which is taken to be fast, so they aren't like for like with a nonmetal's. It can take up only the case's own few waters, which it shares with any second metal, so it may still have too few. The etchant is met in peroxide baths. Clusters and etchants are crossed systematically, so this needn't be a workable etch, and one step's rate isn't a film's etch rate.", "cluster_smiles": "[OH][Ga]([OH])(<-[OH2])[O:2][Ga:1](<-[OH2])([F])[F]", "etchant_smiles": "[OH:3]O", "numbered_atoms": "1 is the centre, 2 leaves it, and 3 or an atom like it attacks. Protons on N, O, S and halogens are free to move, so the names are of the starting forms.", "total_charge": 0, "method": {"search": "A learned potential (OrbMol-v2), with a correction for the solvent that we fitted to DFT, searched at random for the complexes, intermediates and saddles, with protons passing directly or by way of the other molecules. It kept only paths on which the named etchant breaks the named bond, though a water may bind the centre too, and which leave the cluster's other bonds whole. So an attack by another of the molecules, on another bond or on a capping group may be faster. It also left out structures with a further bridge to a metal, which can be much lower. Most of that search ran on a quicker network that we taught to copy the potential, which then refined the lowest. A second search tried more of the waters on each metal, and other ways of sharing them and their protons, at the minima and saddles of the likelier paths, and a third did so again at those that then seemed to decide the barrier. DFT converged those that seemed clearly lower, and ωB97M-V chose among them. B3LYP-D4 binds each of a metal's ligands about 10 kJ/mol more weakly than ωB97M-V. That, and its liking for H₃O⁺, were then allowed for in choosing those forms, the paths and the side wells. All structures are closed shells, so no path by way of radicals, or of the solid's own electrons and holes, was searched.", "structures_and_vibrations": "B3LYP-D4 in PySCF, in a C-PCM continuum of water with SMD's radii (but at least 2 Å for metals), then converged the lowest candidates, followed each saddle downhill to both its ends by relaxations in short steps, and gave the vibrations, by differences of its forces. Its basis is def2-SVP on H to F, and def2-TZVP on heavier atoms without the main groups' f functions, with diffuse functions on N, chalcogens and halogens. Every structure, vibration and energy here is from DFT or beyond. ", "energies": "Final energies are single points by PySCF, in the def2-TZVPD basis with density fitting, in SMD's continuum of water at 25 °C, with SMD18's radii for Br and I and at least 2 Å for each metal. Elements past Kr have def2's scalar-relativistic core potentials, and there is no other relativity, no spin–orbit coupling and no counterpoise correction. The second continuum is C-PCM, with 1.2 times the van der Waals radii (1.32 Å for H, and at least 2.4 Å for metals) and no surface tensions. The values in a vacuum are on the same structures. There most ions with two or more negative charges don't bind their last electrons, which only the basis holds in. CCSD(T) is a composite estimate of its basis limit in a vacuum, with ωB97M-V's solvation energy added: Hartree–Fock in quadruple zeta, MP2's correlation extrapolated from triple and quadruple zeta (both by PySCF), and Psi4's DLPNO-CCSD(T) less its local MP2 in triple zeta, with its normal cut-offs, but for a tight one on pairs and looser ones on triples. The bases are jun-cc-pV(n+d)Z for H, B to F and Al to Cl, cc-pwCVnZ for the d block, and aug-cc-pwCVnZ less its highest diffuse shell for the heavier p block, with core potentials from Cu on. The d block's outer cores and the heavier p block's d shells are correlated, and other cores are frozen. On 14 small reactions of ours, the local approximation was 0.014 eV (0.6% of their mean size) from canonical CCSD(T) on average, and at most 0.04 eV (3%), and bound every complex a little too weakly.", "charges_and_bond_orders": "Charges, Wiberg's bond orders (both in intrinsic atomic orbitals) and frontier levels are ωB97M-V's in SMD. Atoms are numbered by their lines in that point's own structure, and angles are in degrees.", "free_energies": "A free energy adds to each method's energy the zero-point and thermal terms of a rigid rotor and harmonic oscillator, with Grimme's free-rotor entropy for soft modes, at 1 mol/L. Each state is the lowest arrangement that was found for it, with no symmetry number or entropy of conformers, so values are for one bond. Changes of conformer and of hydrogen bonds, the moves of protons away from an intermediate's centre or within the reactants' and products' complexes, and a metal's uptake of water are all taken to be fast.", "barriers_and_rates": "The barrier is the largest rise in free energy along the path, from the separate reactants, their complex, or any intermediate that is reached before that rise's top. B3LYP-D4, with estimated thermal terms, judges which minima off the path are so reached. But where such a minimum seemed deep enough to raise the barrier, and its way in lay within about 30 kJ/mol of that top, ωB97M-V at 25 °C settles it for all methods. Every method's barrier is along the path that is lowest by ωB97M-V, which needn't be its own lowest. Rates are Eyring's, with no tunnelling or recrossing. The continuum is that of pure water at 25 °C at every temperature, which is a rough stand-in for a hot or concentrated bath, and its own entropy is counted in the energy. Bringing molecules together costs a gas's entropy here, so a barrier from the separate reactants probably grows too fast with temperature, by roughly 15 kJ/mol in 100 K, and these rates give no reliable activation energy."}, "known_errors": "These calculations missed their check against measurements, in every method. On 31 measured rates of molecules in water, ωB97M-V's barriers are 13 kJ/mol (17%) off on average, which is over a hundredfold in rate. It orders 49 of 53 clearly different pairs of molecules' rates rightly, but its differences are about as far off as the measured ones are large. Against 19 etch rates of Si, Ge and their compounds, each taken as one site's barrier, it's 27 kJ/mol (30%) off, and orders only 16 of 21 clear pairs rightly, so it doesn't predict selectivities. Its 22 activation energies are 30 kJ/mol (51%) too low on average. No molecule tested an oxidation, fluoride's attack on Si, or any bond of Si or Ge but Si–O, and nothing tested HfO₂, ZrO₂, a low-k film or any III–V compound but AlN. For metals, ωB97M-V's barriers are 15 kJ/mol (29%) too low on average for eight exchanges on dissolved Al and Ga. Against nine etch rates of metals' oxides they are 44 (54%) too low, and order only 8 of 14 clear pairs rightly. In our own tests, three new searches in place of the one, with an earlier and less thorough way of following them up, moved 102 barriers by 4 kJ/mol (6%) on average, 13 of them by over 10, and by at most 26. Converging and vibrating the structures again in a triple-zeta basis on every atom moved 21 smaller cases' barriers by 1.2 kJ/mol (1.4%) on average, and by at most 4. The forces leave out the grid's response. Adding it, on a finer grid, moved 34 structures' free energies by 0.3 kJ/mol on average (0.4% of a typical barrier), and by at most 3.", "separate_reactants": {"about": "The zero of every level is the cluster alone at 1 mol/L, and the etchant together with its waters at 1 mol/L, each in the continuum. The cluster's form has OH(Ga) and OH(Ga)(Ga) in place of the named form's O(Ga)(Ga) and OH₂(Ga), since none was found that is clearly lower by ωB97M-V. Its metal has taken up no more water there, so the other levels include any that it then binds.", "cluster": {"centre": "Ga6", "centre's_charge": 1.52, "centre's_neighbours": [{"atoms": "Ga6–O5", "group": "OH(Ga), which leaves", "length_ang": 1.897, "bond_order": 0.49, "charge": -0.82, "hydrogen_bonds_accepted": 0}, {"atoms": "Ga6–O7", "group": "OH", "length_ang": 1.843, "bond_order": 0.63, "charge": -0.86, "hydrogen_bonds_accepted": 1, "angle_from_the_leaving_atom": 102}, {"atoms": "Ga6–F8", "group": "F", "length_ang": 1.805, "bond_order": 0.6, "charge": -0.63, "hydrogen_bonds_accepted": 0, "angle_from_the_leaving_atom": 109}, {"atoms": "Ga6–F9", "group": "F", "length_ang": 1.805, "bond_order": 0.6, "charge": -0.63, "hydrogen_bonds_accepted": 0, "angle_from_the_leaving_atom": 108}], "highest_filled_eV": -11.166, "lowest_empty_eV": 0.209}, "etchant_with_its_waters": {"molecules": "H₂O₂ + 3 H₂O", "highest_filled_eV": -10.452}}, "mechanism": "binding first: the metal takes a new group, beside its waters or in place of one, and the bond breaks afterwards", "lowest_path_found": [{"point": "the reactants' complex", "molecules": "Ga₂H₁₀O₇F₂ + H₂O₂ + H₂O", "free_energy_at_25_C_kJ_per_mol": {"ωB97M-V": -30.3, "PBE0-D3(BJ)": -21.0, "r²SCAN-D4": -43.1, "LC-ωPBE-D3(BJ)": -20.1, "ωB97M-V in C-PCM": -35.5}, "energy_without_thermal_terms_by_ωB97M-V_kJ_per_mol": -110.3, "centre": "Ga6", "centre's_charge": 1.38, "centre's_neighbours": [{"atoms": "Ga6–O5", "group": "OH(Ga), which leaves", "length_ang": 1.99, "bond_order": 0.41, "charge": -0.82, "hydrogen_bonds_accepted": 0}, {"atoms": "Ga6–O7", "group": "OH₂", "length_ang": 2.099, "bond_order": 0.33, "charge": -0.68, "hydrogen_bonds_accepted": 0, "angle_from_the_leaving_atom": 85}, {"atoms": "Ga6–F8", "group": "F", "length_ang": 1.856, "bond_order": 0.52, "charge": -0.66, "hydrogen_bonds_accepted": 0, "angle_from_the_leaving_atom": 171}, {"atoms": "Ga6–F9", "group": "F", "length_ang": 1.899, "bond_order": 0.46, "charge": -0.63, "hydrogen_bonds_accepted": 1, "angle_from_the_leaving_atom": 88}, {"atoms": "Ga6–O13", "group": "OH₂", "length_ang": 2.042, "bond_order": 0.36, "charge": -0.7, "hydrogen_bonds_accepted": 0, "angle_from_the_leaving_atom": 88}, {"atoms": "Ga6–O14", "group": "OH₂", "length_ang": 2.004, "bond_order": 0.4, "charge": -0.71, "hydrogen_bonds_accepted": 0, "angle_from_the_leaving_atom": 95}]}, {"point": "saddle 1", "what": "Between the two ends of its descents, Ga6–O10 forms and H21 moves from O10 to O3.", "unstable_mode_per_cm": "586i", "that_mode_mostly_changes": ["O10–H21", "O3–H21"], "free_energy_at_25_C_kJ_per_mol": {"ωB97M-V": 2.8, "PBE0-D3(BJ)": 16.0, "r²SCAN-D4": -20.1, "LC-ωPBE-D3(BJ)": 17.3, "ωB97M-V in C-PCM": -7.8}, "energy_without_thermal_terms_by_ωB97M-V_kJ_per_mol": -76.3, "centre": "Ga6", "centre's_charge": 1.33, "centre's_neighbours": [{"atoms": "Ga6–O5", "group": "OH(Ga), which leaves", "length_ang": 2.029, "bond_order": 0.39, "charge": -0.82, "hydrogen_bonds_accepted": 0}, {"atoms": "Ga6–O7", "group": "OH", "length_ang": 1.917, "bond_order": 0.53, "charge": -0.88, "hydrogen_bonds_accepted": 1, "angle_from_the_leaving_atom": 91}, {"atoms": "Ga6–F8", "group": "F", "length_ang": 1.91, "bond_order": 0.45, "charge": -0.64, "hydrogen_bonds_accepted": 1, "angle_from_the_leaving_atom": 88}, {"atoms": "Ga6–F9", "group": "F", "length_ang": 1.869, "bond_order": 0.51, "charge": -0.67, "hydrogen_bonds_accepted": 0, "angle_from_the_leaving_atom": 95}, {"atoms": "Ga6–O10", "group": "O(O)", "length_ang": 2.162, "bond_order": 0.3, "charge": -0.42, "hydrogen_bonds_accepted": 2, "angle_from_the_leaving_atom": 87}, {"atoms": "Ga6–O13", "group": "OH₂", "length_ang": 2.09, "bond_order": 0.34, "charge": -0.69, "hydrogen_bonds_accepted": 0, "angle_from_the_leaving_atom": 174}], "other_changing_bonds": [{"atoms": "O3–H21", "length_ang": 1.187, "bond_order": 0.44}, {"atoms": "O10–H21", "length_ang": 1.234, "bond_order": 0.39}]}, {"point": "intermediate 1", "what": "an intermediate with the bond whole, and a new group other than water on the metal", "molecules": "Ga₂H₁₂O₉F₂ + H₂O", "free_energy_at_25_C_kJ_per_mol": {"ωB97M-V": -22.0, "PBE0-D3(BJ)": -4.7, "r²SCAN-D4": -37.6, "LC-ωPBE-D3(BJ)": -6.4, "ωB97M-V in C-PCM": -31.8}, "energy_without_thermal_terms_by_ωB97M-V_kJ_per_mol": -103.1, "centre": "Ga6", "centre's_charge": 1.34, "centre's_neighbours": [{"atoms": "Ga6–O5", "group": "OH(Ga), which leaves", "length_ang": 1.993, "bond_order": 0.41, "charge": -0.82, "hydrogen_bonds_accepted": 0}, {"atoms": "Ga6–O7", "group": "OH₂", "length_ang": 2.051, "bond_order": 0.37, "charge": -0.7, "hydrogen_bonds_accepted": 0, "angle_from_the_leaving_atom": 94}, {"atoms": "Ga6–F8", "group": "F", "length_ang": 1.884, "bond_order": 0.47, "charge": -0.62, "hydrogen_bonds_accepted": 1, "angle_from_the_leaving_atom": 91}, {"atoms": "Ga6–F9", "group": "F", "length_ang": 1.894, "bond_order": 0.47, "charge": -0.65, "hydrogen_bonds_accepted": 1, "angle_from_the_leaving_atom": 174}, {"atoms": "Ga6–O10", "group": "O(O)", "length_ang": 1.97, "bond_order": 0.46, "charge": -0.52, "hydrogen_bonds_accepted": 1, "angle_from_the_leaving_atom": 85}, {"atoms": "Ga6–O14", "group": "OH₂", "length_ang": 2.106, "bond_order": 0.32, "charge": -0.68, "hydrogen_bonds_accepted": 0, "angle_from_the_leaving_atom": 87}]}, {"point": "saddle 2", "what": "Between the two ends of its descents, Ga6–O5 breaks.", "unstable_mode_per_cm": "78i", "that_mode_mostly_changes": ["O5–Ga6"], "free_energy_at_25_C_kJ_per_mol": {"ωB97M-V": 13.5, "PBE0-D3(BJ)": 24.6, "r²SCAN-D4": -4.9, "LC-ωPBE-D3(BJ)": 27.2, "ωB97M-V in C-PCM": 1.2}, "energy_without_thermal_terms_by_ωB97M-V_kJ_per_mol": -70.5, "centre": "Ga6", "centre's_charge": 1.38, "centre's_neighbours": [{"atoms": "Ga6–O5", "group": "OH(Ga), which leaves", "length_ang": 2.884, "bond_order": 0.09, "charge": -0.85, "hydrogen_bonds_accepted": 1}, {"atoms": "Ga6–O7", "group": "OH₂", "length_ang": 2.003, "bond_order": 0.41, "charge": -0.71, "hydrogen_bonds_accepted": 0, "angle_from_the_leaving_atom": 93}, {"atoms": "Ga6–F8", "group": "F", "length_ang": 1.831, "bond_order": 0.56, "charge": -0.65, "hydrogen_bonds_accepted": 0, "angle_from_the_leaving_atom": 173}, {"atoms": "Ga6–F9", "group": "F", "length_ang": 1.86, "bond_order": 0.5, "charge": -0.61, "hydrogen_bonds_accepted": 1, "angle_from_the_leaving_atom": 77}, {"atoms": "Ga6–O11", "group": "O(O)", "length_ang": 1.91, "bond_order": 0.55, "charge": -0.53, "hydrogen_bonds_accepted": 1, "angle_from_the_leaving_atom": 70}, {"atoms": "Ga6–O14", "group": "OH₂", "length_ang": 2.067, "bond_order": 0.35, "charge": -0.68, "hydrogen_bonds_accepted": 0, "angle_from_the_leaving_atom": 79}]}, {"point": "the products' complex", "molecules": "GaH₇O₅F₂ + GaH₅O₄ + H₂O", "free_energy_at_25_C_kJ_per_mol": {"ωB97M-V": -3.8, "PBE0-D3(BJ)": 2.8, "r²SCAN-D4": -22.1, "LC-ωPBE-D3(BJ)": 6.6, "ωB97M-V in C-PCM": -15.0}, "energy_without_thermal_terms_by_ωB97M-V_kJ_per_mol": -76.5, "centre": "Ga6", "centre's_charge": 1.36, "centre's_neighbours": [{"atoms": "Ga6–O5", "group": "OH(Ga), which leaves", "length_ang": 4.42, "bond_order": 0, "charge": -0.88, "hydrogen_bonds_accepted": 1}, {"atoms": "Ga6–O7", "group": "OH₂", "length_ang": 2.02, "bond_order": 0.39, "charge": -0.7, "hydrogen_bonds_accepted": 0}, {"atoms": "Ga6–F8", "group": "F", "length_ang": 1.887, "bond_order": 0.47, "charge": -0.62, "hydrogen_bonds_accepted": 1}, {"atoms": "Ga6–F9", "group": "F", "length_ang": 1.858, "bond_order": 0.51, "charge": -0.67, "hydrogen_bonds_accepted": 0}, {"atoms": "Ga6–O10", "group": "O(O)", "length_ang": 1.958, "bond_order": 0.48, "charge": -0.52, "hydrogen_bonds_accepted": 1}, {"atoms": "Ga6–O12", "group": "OH₂", "length_ang": 2.086, "bond_order": 0.33, "charge": -0.7, "hydrogen_bonds_accepted": 0}, {"atoms": "Ga6–O13", "group": "OH₂", "length_ang": 2.106, "bond_order": 0.32, "charge": -0.68, "hydrogen_bonds_accepted": 0}]}], "barrier": {"at_25_C_kJ_per_mol": {"ωB97M-V": 43.8, "PBE0-D3(BJ)": 45.6, "r²SCAN-D4": 38.2, "LC-ωPBE-D3(BJ)": 47.3, "ωB97M-V in C-PCM": 42.2}, "range_over_the_methods_kJ_per_mol": 9.1, "that_range_as_percent_of_ωB97M-V's_barrier": 21, "by_ωB97M-V_it_runs": "from the reactants' complex to saddle 2", "its_parts_by_ωB97M-V_kJ_per_mol": {"energy_in_a_vacuum": 17.3, "the_continuum": 22.5, "zero_point_energy": -0.8, "thermal_enthalpy": -3.8, "minus_T_times_entropy": 8.6}, "the_same_rise_by_the_structures'_B3LYP-D4_kJ_per_mol": 46.4}, "rates": [{"celsius": 25, "barrier_by_ωB97M-V_kJ_per_mol": 43.8, "log10_of_the_rate_per_second_with_1_mol_per_L_of_etchant": {"ωB97M-V": 5.1, "PBE0-D3(BJ)": 4.8, "r²SCAN-D4": 6.1, "LC-ωPBE-D3(BJ)": 4.5, "ωB97M-V in C-PCM": 5.4}}, {"celsius": 80, "barrier_by_ωB97M-V_kJ_per_mol": 45.2, "log10_of_the_rate_per_second_with_1_mol_per_L_of_etchant": {"ωB97M-V": 6.2, "PBE0-D3(BJ)": 5.9, "r²SCAN-D4": 7.0, "LC-ωPBE-D3(BJ)": 5.7, "ωB97M-V in C-PCM": 6.4}}], "other_minima": [{"point": "intermediate 2", "what": "an intermediate with the bond whole, and a new group other than water on the metal", "molecules": "Ga₂H₁₀O₈F₂ + 2 H₂O", "free_energy_at_25_C_kJ_per_mol": {"ωB97M-V": -23.2, "PBE0-D3(BJ)": -16.7, "r²SCAN-D4": -39.0, "LC-ωPBE-D3(BJ)": -14.9, "ωB97M-V in C-PCM": -41.0}, "energy_without_thermal_terms_by_ωB97M-V_kJ_per_mol": -97.2, "centre": "Ga6", "centre's_charge": 1.37, "centre's_neighbours": [{"atoms": "Ga6–O5", "group": "OH(Ga), which leaves", "length_ang": 1.961, "bond_order": 0.42, "charge": -0.82, "hydrogen_bonds_accepted": 0}, {"atoms": "Ga6–O7", "group": "OH₂", "length_ang": 2.01, "bond_order": 0.39, "charge": -0.7, "hydrogen_bonds_accepted": 0, "angle_from_the_leaving_atom": 89}, {"atoms": "Ga6–F8", "group": "F", "length_ang": 1.856, "bond_order": 0.52, "charge": -0.66, "hydrogen_bonds_accepted": 0, "angle_from_the_leaving_atom": 179}, {"atoms": "Ga6–F9", "group": "F", "length_ang": 1.899, "bond_order": 0.46, "charge": -0.64, "hydrogen_bonds_accepted": 1, "angle_from_the_leaving_atom": 87}, {"atoms": "Ga6–O10", "group": "OH(O)", "length_ang": 2.153, "bond_order": 0.3, "charge": -0.37, "hydrogen_bonds_accepted": 0, "angle_from_the_leaving_atom": 90}, {"atoms": "Ga6–O13", "group": "OH₂", "length_ang": 2.012, "bond_order": 0.39, "charge": -0.71, "hydrogen_bonds_accepted": 0, "angle_from_the_leaving_atom": 90}]}], "ways_into_side_wells": [{"from": "intermediate 1", "to": "intermediate 2", "point": "saddle 3", "what": "Between the two ends of its descents, H21 moves from O3 to O10.", "unstable_mode_per_cm": "470i", "that_mode_mostly_changes": ["O10–H21", "O3–H21"], "free_energy_at_25_C_kJ_per_mol": {"ωB97M-V": -12.6, "PBE0-D3(BJ)": -5.1, "r²SCAN-D4": -30.5, "LC-ωPBE-D3(BJ)": -3.0, "ωB97M-V in C-PCM": -25.1}, "energy_without_thermal_terms_by_ωB97M-V_kJ_per_mol": -80.3, "centre": "Ga6", "centre's_charge": 1.35, "centre's_neighbours": [{"atoms": "Ga6–O5", "group": "OH(Ga), which leaves", "length_ang": 1.981, "bond_order": 0.42, "charge": -0.83, "hydrogen_bonds_accepted": 0}, {"atoms": "Ga6–O7", "group": "OH₂", "length_ang": 2.064, "bond_order": 0.36, "charge": -0.7, "hydrogen_bonds_accepted": 0, "angle_from_the_leaving_atom": 89}, {"atoms": "Ga6–F8", "group": "F", "length_ang": 1.857, "bond_order": 0.52, "charge": -0.67, "hydrogen_bonds_accepted": 0, "angle_from_the_leaving_atom": 94}, {"atoms": "Ga6–F9", "group": "F", "length_ang": 1.889, "bond_order": 0.47, "charge": -0.64, "hydrogen_bonds_accepted": 1, "angle_from_the_leaving_atom": 169}, {"atoms": "Ga6–O10", "group": "O(O)", "length_ang": 2.101, "bond_order": 0.34, "charge": -0.42, "hydrogen_bonds_accepted": 2, "angle_from_the_leaving_atom": 86}, {"atoms": "Ga6–O13", "group": "OH₂", "length_ang": 2.045, "bond_order": 0.38, "charge": -0.7, "hydrogen_bonds_accepted": 0, "angle_from_the_leaving_atom": 91}], "other_changing_bonds": [{"atoms": "O3–H21", "length_ang": 1.19, "bond_order": 0.43}, {"atoms": "O10–H21", "length_ang": 1.226, "bond_order": 0.39}]}], "net_reaction": {"about": "That bond's reaction with the neutral reagent, between separate molecules in the continuum with no explicit water, each at 1 mol/L but for water, which is pure. The form of [OH][Ga]([OH])(<-[OH2])[O][Ga](<-[OH2])([F])[F] that is used has OH(Ga) and OH(Ga)(Ga) in place of the named form's O(Ga)(Ga) and OH₂(Ga), since none was found that is clearly lower by ωB97M-V. Against eight measured equilibria, ωB97M-V's net reactions are 28 kJ/mol (109%) too favourable for the four in which HF replaces a borate's OH, and 6 (47%) off on average for the rest.", "smiles": "OO + [OH][Ga]([OH])(<-[OH2])[O][Ga](<-[OH2])([F])[F] >> O[O][Ga](<-[OH2])([F])[F] + [OH][Ga]([OH])([OH])<-[OH2]", "free_energy_at_25_C_kJ_per_mol": {"ωB97M-V": 51.9, "PBE0-D3(BJ)": 58.4, "r²SCAN-D4": 54.4, "LC-ωPBE-D3(BJ)": 57.3, "CCSD(T)": 47.7, "ωB97M-V in C-PCM": 60.3}, "energy_without_thermal_terms_by_ωB97M-V_kJ_per_mol": 66.7}, "other_saddles_or_held_points": {"about": "These are the structures' own B3LYP-D4 energies, with no thermal terms, above the reactants' complex. None is on the paths above.", "list": [{"between": ["the reactants' complex", "intermediate 2"], "is_a_saddle": true, "energy_kJ_per_mol": 26.9, "changing_bonds_ang": ["Ga–O 2.90"]}, {"between": ["the products' complex", "intermediate 2"], "is_a_saddle": true, "energy_kJ_per_mol": 49.6, "changing_bonds_ang": ["O–Ga 3.13"]}]}, "starts_in_the_search": 11527, "series": ["MF₂(H₂O)–OM(OH)₂(H₂O), in which what changes is the element M", "GaF₂(H₂O)–OGa(OH)₂(H₂O) with each etchant"], "structures_ang": {"the separate cluster": ["O -1.536 -0.077 2.347", "Ga -1.036 0.659 0.760", "O -2.052 2.015 0.098", "O 0.822 1.184 0.981", "O -0.720 -0.676 -0.586", "Ga 0.886 -1.374 -1.318", "O 2.174 -0.448 -0.379", "F 0.896 -1.105 -3.102", "F 0.901 -3.151 -1.006", "H -2.483 0.042 2.518", "H -1.787 2.253 -0.804", "H 1.123 1.250 1.904", "H 1.484 0.568 0.464", "H 2.864 -0.064 -0.943", "H -1.536 -1.076 -0.933"], "the reactants' complex": ["O 1.836 1.809 -2.500", "Ga 0.515 0.907 -1.600", "O -0.670 2.105 -0.797", "O -0.373 -0.417 -2.551", "O 1.175 0.031 -0.040", "Ga 0.308 -0.384 1.703", "O 2.091 0.321 2.557", "F -0.275 -0.604 3.451", "F 0.990 -2.148 1.530", "O -0.775 -2.581 -1.170", "O 0.519 -3.154 -0.887", "O -2.978 0.881 -0.165", "O -0.387 1.536 1.724", "O -1.432 -0.978 0.906", "H -3.431 0.520 -0.942", "H -0.495 1.913 0.792", "H -0.053 -0.508 -3.461", "H 2.330 -0.117 3.392", "H 2.285 1.242 -3.145", "H 1.766 -0.702 -0.272", "H -0.561 -1.787 -1.766", "H 0.721 -2.809 0.022", "H -2.228 1.422 -0.523", "H 2.872 0.255 1.982", "H -0.623 3.007 -1.147", "H 0.199 2.140 2.207", "H -2.046 -0.274 0.532", "H -1.281 -1.624 0.167"], "saddle 1": ["O -1.101 0.177 -2.717", "Ga -0.528 1.707 -1.371", "O 1.219 0.903 -1.469", "O -1.109 3.100 -2.393", "O -1.543 0.744 -0.078", "Ga -0.664 -0.416 1.335", "O 0.640 0.944 1.688", "F -1.694 -1.889 0.687", "F -1.891 0.020 2.676", "O 0.707 -1.081 -0.199", "O 0.009 -1.867 -1.202", "O 0.181 2.881 0.135", "O 0.245 -1.770 2.643", "O 2.306 -2.719 1.239", "H -0.745 -0.669 -2.340", "H 1.912 1.433 -1.046", "H -1.554 2.798 -3.198", "H -0.718 0.260 -3.606", "H 0.394 2.193 0.887", "H -2.269 0.246 -0.483", "H 1.078 -0.094 -0.841", "H -0.789 -2.134 -0.672", "H 0.715 1.117 2.637", "H -0.482 3.495 0.490", "H 0.547 -1.345 3.462", "H 1.051 -2.209 2.246", "H 1.866 -2.184 0.534", "H 2.218 -3.643 0.957"], "intermediate 1": ["O -0.798 -1.404 1.769", "Ga 0.955 -1.209 1.135", "O 0.506 -2.482 -0.444", "O 2.427 -2.165 1.681", "O 0.996 0.180 -0.182", "Ga -0.527 0.810 -1.301", "O -1.945 0.033 -0.040", "F -0.569 2.447 -0.368", "F -1.907 1.282 -2.509", "O -0.285 -0.883 -2.279", "O -1.523 -1.312 -2.912", "O -0.294 2.213 2.265", "O 1.447 0.259 2.534", "O 0.904 1.718 -2.552", "H -0.910 -1.003 2.644", "H 0.132 -1.938 -1.228", "H 2.520 -2.975 1.160", "H -1.575 -0.544 0.717", "H -2.580 -0.524 -0.519", "H 1.554 0.925 0.086", "H -0.165 -3.144 -0.215", "H -1.965 -0.449 -3.074", "H -0.401 2.344 1.290", "H -0.016 3.073 2.614", "H 1.474 -0.049 3.454", "H 0.800 1.031 2.501", "H 0.634 2.587 -2.895", "H 1.111 1.179 -3.335"], "saddle 2": ["O -1.284 1.774 0.083", "Ga -1.659 0.146 -0.780", "O -2.552 -0.554 0.960", "O -3.222 -0.111 -1.723", "O -0.317 -1.152 -0.671", "Ga 2.122 0.183 0.094", "O 1.147 1.803 0.752", "F 3.777 0.822 0.545", "F 1.894 0.697 -1.679", "O 1.060 -2.150 1.251", "O 1.431 -0.787 1.586", "O -0.815 -0.173 2.888", "O -0.604 0.913 -2.483", "O 2.861 -1.612 -0.618", "H 1.532 2.630 0.419", "H -2.786 -1.495 0.929", "H -1.921 -0.440 1.742", "H -3.100 0.088 -2.662", "H 0.134 1.824 0.498", "H -0.015 -1.453 -1.539", "H 0.359 -1.969 0.551", "H -0.824 0.759 3.153", "H 0.058 -0.307 2.424", "H -1.831 1.904 0.871", "H 0.363 0.910 -2.261", "H -0.830 1.830 -2.703", "H 2.379 -2.284 -0.081", "H 2.643 -1.796 -1.548"], "the products' complex": ["O 2.574 0.870 3.406", "Ga 1.258 0.761 2.140", "O 1.080 -1.081 1.541", "O 1.659 1.781 0.641", "O -0.513 1.058 2.594", "Ga -1.011 -0.174 -1.622", "O -0.293 1.612 -1.006", "F 0.689 -0.938 -1.924", "F -1.205 0.491 -3.346", "O -1.067 -0.978 0.162", "O -2.070 -0.411 1.046", "O -2.935 0.511 -1.201", "O -1.946 -1.926 -2.322", "O 2.719 -1.673 -0.419", "H 2.356 0.355 4.197", "H 1.806 -1.341 0.893", "H 0.526 1.657 -0.389", "H 2.530 1.583 0.265", "H -0.123 2.207 -1.754", "H -0.731 2.000 2.661", "H 0.217 -1.123 0.984", "H -1.532 0.215 1.626", "H -3.045 1.464 -1.350", "H -2.954 0.373 -0.217", "H -1.714 -2.157 -3.237", "H -1.747 -2.714 -1.789", "H 2.026 -1.383 -1.064", "H 3.445 -1.038 -0.518"], "intermediate 2": ["O 1.612 2.433 -1.275", "Ga 0.563 0.932 -1.514", "O -1.237 1.392 -1.486", "O 0.843 -0.185 -2.960", "O 0.711 -0.153 0.045", "Ga -0.467 -0.698 1.515", "O 0.188 0.871 2.588", "F -1.604 -1.222 2.885", "F 0.908 -1.893 2.054", "O -1.158 -2.353 0.326", "O -0.545 -3.592 0.737", "O 1.258 2.918 1.369", "O -1.984 0.343 0.700", "O -0.567 -2.347 -2.178", "H 1.465 2.773 0.406", "H -2.801 -0.169 0.594", "H 1.779 -0.395 -3.100", "H 0.603 1.651 2.089", "H 2.537 2.287 -1.526", "H 1.532 -0.666 0.088", "H -0.911 -2.290 -0.670", "H 0.203 -3.245 1.287", "H 2.102 3.157 1.783", "H -0.463 1.240 3.206", "H -1.383 2.349 -1.526", "H -1.778 0.797 -0.199", "H -1.372 -2.362 -2.718", "H -0.033 -1.576 -2.519"], "saddle 3": ["O -1.765 -2.406 1.315", "Ga 0.018 -1.906 1.307", "O 0.660 -2.292 -0.452", "O 1.224 -2.482 2.543", "O -0.226 -0.037 1.180", "Ga -1.104 0.929 -0.309", "O -2.537 -0.554 -0.366", "F -2.158 1.974 0.807", "F -1.796 1.599 -1.934", "O 0.089 -0.242 -1.581", "O -0.577 -0.529 -2.835", "O 2.145 1.475 -2.076", "O 0.354 2.362 -0.290", "O 1.432 1.908 2.184", "H -1.910 -3.333 1.076", "H 1.611 -2.476 -0.510", "H 0.837 -2.524 3.431", "H -2.357 -1.331 0.257", "H -2.636 -0.941 -1.251", "H 0.418 0.528 1.667", "H 0.405 -1.321 -1.091", "H -1.167 0.260 -2.893", "H 2.093 1.851 -2.968", "H 1.513 0.716 -2.073", "H 0.810 2.383 0.587", "H 1.070 2.192 -0.963", "H 1.164 2.412 2.969", "H 2.391 1.785 2.270"]}, "run_times": ["search by a learned potential (OrbMol-v2) plus a model of solvation (28 atoms): 724 s on 32 vCPUs (AMD EPYC).", "convergence of saddles, with the descents to their ends, by B3LYP-D4 in C-PCM water, in PySCF, 7 runs (28 atoms): 574 to 821 s each on 16 vCPUs (AMD EPYC, Intel Xeon).", "relaxation of the lowest candidates by B3LYP-D4 in C-PCM water, in PySCF, 8 runs (28 atoms): 183 to 828 s each on 16 vCPUs (AMD EPYC, Intel Xeon).", "search by a learned potential (OrbMol-v2) plus a model of solvation, 7 runs (13 to 28 atoms): 48 to 1,511 s each on 16 vCPUs (AMD EPYC).", "vibrations by B3LYP-D4 in C-PCM water, in PySCF, 8 runs (28 atoms): 738 to 1,124 s each on 32 vCPUs (AMD EPYC, Intel Xeon).", "def2-TZVPD single points in PySCF, in four functionals in SMD water, and in ωB97M-V also in C-PCM and a vacuum, 14 runs (28 atoms): 703 to 1,299 s each on 8 vCPUs (AMD EPYC, Intel Xeon).", "relaxation of the lowest candidates by B3LYP-D4 in C-PCM water, in PySCF, 2 runs (15 atoms): 242 to 435 s each on 8 vCPUs (AMD EPYC).", "vibrations by B3LYP-D4 in C-PCM water, in PySCF, 2 runs (15 atoms): 246 to 331 s each on 16 vCPUs (AMD EPYC).", "def2-TZVPD single points in PySCF, in four functionals in SMD water, and in ωB97M-V also in C-PCM and a vacuum, 6 runs (4 to 15 atoms): 22 to 413 s each on 4 vCPUs (AMD EPYC, Intel Xeon).", "relaxation of the lowest candidates by B3LYP-D4 in C-PCM water, in PySCF, 4 runs (4 to 13 atoms): 19 to 134 s each on 4 vCPUs (AMD EPYC).", "vibrations by B3LYP-D4 in C-PCM water, in PySCF, 4 runs (4 to 13 atoms): 13 to 184 s each on 4 vCPUs (AMD EPYC, Intel Xeon).", "search by a learned potential (OrbMol-v2) plus a model of solvation, 3 runs (4 to 10 atoms): 60 to 220 s each on 4 vCPUs (AMD EPYC)."]}